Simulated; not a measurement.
{"formula": "CaMnTi8(PO4)12", "space_group": "R-3", "property": "refractive index and optical absorption", "method": {"name": "r²SCAN+U by independent particles, moved to HSE06's gap, without excitons, local fields, phonons or spin–orbit coupling", "program": "dft", "known_error": "We have no test on magnets, and in our tests on 54 other crystals with direct gaps over 1.2 eV, it missed the refractive index measured below the gap by 3% on average."}, "notes": ["In a magnet one shift for all transitions is crude, and those within an ion's own shell, which colour many such crystals, are missing.", "The onsets share the error of HSE06's gap. In our tests on 44 magnetic insulators of 3d metals, HSE06 missed the measured gap, mostly an edge of absorption, by 0.7 eV on average, and was usually too wide.", "Coordinates of k are in the reciprocal axes of the conventional cell.", "The remaining notes are on the crystal's structure and ground state.", "In our tests on oxides of divalent Mn or Ni, the gap in r²SCAN with a U was mostly too narrow, by up to 1.8 eV.", "r²SCAN+U can choose the wrong magnetic order, or give one to a crystal that really has none."], "caution": "The crystal's structure or ground state is in some doubt; see the notes after the results.", "structure": {"cell": {"a": 8.506, "c": 42.999}, "sites": [["Ca", "3a", 0, 0, 0], ["Mn", "3b", 0, 0, 0.5], ["Ti", "6c", 0, 0, 0.075], ["Ti", "6c", 0, 0, 0.1826], ["Ti", "6c", 0, 0, 0.3205], ["Ti", "6c", 0, 0, 0.4276], ["P", "18f", 0.0037, 0.2871, 0.6253], ["P", "18f", 0.008, 0.2907, 0.1273], ["O", "18f", 0.0168, 0.1948, 0.0976], ["O", "18f", 0.0078, 0.8154, 0.405], ["O", "18f", -0.0037, 0.8186, 0.0438], ["O", "18f", 0.0153, 0.836, 0.5394], ["O", "18f", 0.0277, 0.1996, 0.1561], ["O", "18f", 0.0592, 0.2099, 0.6524], ["O", "18f", 0.0397, 0.2037, 0.7928], ["O", "18f", 0.0605, 0.213, 0.2966]], "relaxed_in": "r²SCAN+U (U = 1.7 eV on Mn and 1.4 eV on Ti)", "starting_structure": "a calculated one from the Materials Project"}, "values": {"refractive_index_at_long_wavelengths": 1.82, "electronic_permittivity": 3.31, "refractive_index_at_589_nm": 1.87, "birefringence_at_long_wavelengths": 0.002, "birefringence_at_589_nm": 0.004, "abbe_number": 23, "onset_of_direct_absorption_at_1_per_μm_eV": 4.26, "onset_above_band_gap_eV": 0.11, "onset_of_direct_absorption_at_10_per_μm_eV": 4.55, "direct_absorption_at_589_nm_per_μm": 0, "efficiency_of_an_ideal_solar_cell_0.5_μm_thick_by_direct_absorption_percent": 0.0}, "ground_state": {"method": "r²SCAN+U", "program": "dft", "energy_above_hull_meV_per_atom": 0, "magnetic_order": "ferromagnetic", "kind_of_order_is_decided_in_this_method": false}, "notes_on_the_results": {"notes": ["Every transition is moved up by 1.11 eV, which makes the least direct gap 4.18 eV, as in HSE06. The band gap in HSE06 is 4.14 eV, and without phonons nothing is absorbed between the two. The calculated cell is nearly 2 copies of a smaller one, whose bands it folds together, so the least direct gap here may be an indirect gap of that smaller cell.", "The transition across r²SCAN+U's least direct gap, at the zone-boundary point k = (0, 0.5, 1) in this cell's folded zone, is forbidden or nearly so: its Kane energy 2|p|²/m is under 0.01 eV. The first transition at that point whose mean Kane energy is 1 eV or more lies 0.76 eV higher.", "Some polarisation reaches 1 per μm at 4.21 eV, and at 4.40 eV all of them do, a spread of 0.19 eV. By axis, it is first reached at 4.40 eV across c and 4.21 eV along c.", "Up to 11 eV, the mean ε₂, smoothed by 0.1 eV, has peaks of 4.8 at 5.4 eV, 1.9 at 8.9 eV and 1.7 at 10.0 eV.", "The remaining notes are on the crystal's structure and ground state.", "The magnetic order is undecided, since the lowest states are too close to rank with confidence. The spins lie 8.5 Å or more apart and hardly couple, so they would be paramagnetic at all but the lowest temperatures."]}, "run_times": {"this_property": ["HSE06 single point with band energies (70 atoms, 4 k-points, bands at 3 k-points, spin-polarised): 91 s on 32 vCPUs (Intel Xeon).", "r²SCAN+U single point with independent-particle optics (70 atoms, 50 k-points, 484 bands, k·p interpolation between the k-points, spin-polarised): 2.4 min on 16 vCPUs (AMD EPYC).", "r²SCAN+U single point with independent-particle optics (70 atoms, 50 k-points, 1 k-point for the optics, 156 empty bands, spin-polarised): 1.7 min on 16 vCPUs (AMD EPYC).", "Together these used 1.9 vCPU-hours."]}}